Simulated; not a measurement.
{"formula": "CaCuAgGe2", "space_group": "I-4m2", "property": "orbital make-up of the electronic states", "method": {"name": "r²SCAN, with Löwdin's projections of the states", "program": "our DFT code", "known_error": "In our tests on 61 crystals, our DFT code and VASP agreed within 0.05 eV on a centre and 1 point on a share nine times in ten, but another choice of orbitals often changes a share by 10 to 60% of itself, and typically moves a centre by 0.1 eV, or by 0.3 for an early metal's d and 0.7 for a metal's p."}, "notes": ["Our DFT code projects the states on free atoms' orbitals, made orthogonal by Löwdin's method, and our own script averages over energy, so counts and shares are approximate.", "A shell's centre is the mean energy of the middle 80% of its filled states, over all its element's atoms, and its marks are the means around their 10% and 90% points. Its count includes its share of the bonds, so a formally empty shell has one too.", "Energies are from the Fermi level, and states are counted down to −12 eV, or −17 for Ge 4s and Ge 4p. A shell may have gaps between its marks, so its centre is a mean and needn't be a level. Weight in a distant band can pull a mark far out, and the centre too.", "Densities of states are of both spins, and are converged to about 5%, except beside narrow peaks and in dips. Those at the Fermi level are averaged over about 0.1 eV, so beside a steep edge they take in its tail.", "The rest of the states lies in shells that aren't named, such as most elements' outer s, or in no orbital, as between the atoms. Most metals' empty p shells aren't projected on, so their neighbours' counts and shares take in part of that weight.", "The empty d shell of Ca is projected on for the shares, and not for the counts.", "The d shell of Ca is wide enough to take in part of the neighbours' states, so its weight at the Fermi level can be too high."], "values": {"filled_shells": {"Cu 3d": {"electrons_per_atom": 9.8, "centre_eV": -3.0, "lower_mark_eV": -3.6, "upper_mark_eV": -2.0}, "Ag 4d": {"electrons_per_atom": 9.8, "centre_eV": -5.47, "lower_mark_eV": -6.2, "upper_mark_eV": -3.8}, "Ge 4s": {"electrons_per_atom": 1.5, "centre_eV": -8.82, "lower_mark_eV": -10.7, "upper_mark_eV": -2.9}, "Ge 4p": {"electrons_per_atom": 3.5, "centre_eV": -2.93, "lower_mark_eV": -6.5, "upper_mark_eV": -0.6}}, "states_at_the_fermi_level_per_eV_per_atom": 0.29, "mean_states_per_eV_per_atom_in_ranges_from_the_fermi_level": {"−1.5 to 0 eV": 0.47, "−0.3 to 0 eV": 0.33, "0 to 0.3 eV": 0.27, "0 to 1.5 eV": 0.21}, "shares_at_the_fermi_level_percent": {"Ge 4p": 55, "Ca 3d": 15, "Cu 3d": 9, "Ag 4d": 6, "Ge 4s": 5, "the rest": 10}, "states_at_the_fermi_level_per_eV_per_atom_of_its_element": {"Ca 3d": 0.22, "Cu 3d": 0.13, "Ag 4d": 0.083, "Ge 4s": 0.037, "Ge 4p": 0.4}}, "structure": {"cell": {"a": 4.228, "c": 10.549}, "sites": [["Ca", "2a", 0, 0, 0], ["Cu", "2c", 0, 0.5, 0.25], ["Ag", "2d", 0, 0.5, 0.75], ["Ge", "4e", 0, 0, 0.3848]], "relaxed_in": "r²SCAN", "starting_structure": "a calculated one from the Open Quantum Materials Database"}, "ground_state": {"method": "r²SCAN", "program": "our DFT code", "energy_above_hull_meV_per_atom": 45, "magnetic_order": "none"}, "notes_on_the_results": {"notes": ["Within 1.5 eV of the Fermi level the density of states, per eV and atom and averaged over about 0.1 eV, is highest (0.56) at −1.10 eV. Within 1.5 eV of the Fermi level it is lowest (0.15) at the upper end of that range."]}, "run_times": {"this_property": ["Our DFT code, r²SCAN single point with density of states, 2 runs (5 atoms, 9×9×9 k-mesh, 17×17×17 k-mesh for the density of states): 60 to 61 s each on 4 vCPUs (AMD EPYC).", "Of these, the runs added for the analysis of the shells (methods run: r²SCAN) used 4.0 vCPU-minutes.", "Of these, the runs added for the analysis of the Fermi level (methods run: r²SCAN) used 4.1 vCPU-minutes.", "A calculation may also rest on runs that weren't added for it."]}}